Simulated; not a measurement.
{"series": "XPS lines: Impurities in place of O at interface 1, in a stack of amorphous Al₂O₃ between TiN(001) electrodes with 5.2 more O per nm², by the element", "what_changes": "the element. The atom with the hole differs too, as each member says", "about": "These values are gathered from the members' own records, and the series may have further members that aren't given here. A pair of members is compared in the methods that have both. The methods disagree on it if two put it in opposite orders, each by more than any stated margin, and it's otherwise too close to tell if one is within that margin. Signs are counted likewise. A percentage is null where the mean size is within the margin. Agreement between methods doesn't show that they're right.", "quantities": [{"quantity": "the change that the defect makes in an atom's Al 2p binding energy, in eV", "methods_and_checks": ["XPS binding energies by ΔSCF in VASP 6.6.1, with plane waves to 420 eV and PAW potentials, in the meta-GGA r²SCAN, the meta-GGA LAK and the GGA PBEsol, each self-consistent. A binding energy is the total energy with one core electron taken from one atom, less the ground state's, with the atoms held. The valence electrons relax about the hole. The hole is spherical and has no spin, and the other core electrons are frozen, so there are no multiplets, spin–orbit splittings, satellites or widths. The structures were relaxed beforehand in our DFT code's r²SCAN. The runs have the one k-point (¼, ¼, 0), 0.2 eV of Gaussian smearing and no spin. The electron goes to the Fermi level, so the cell stays neutral. The hole's periodic images are removed by this study's own model of a Gaussian charge between grounded plates, with the oxide's calculated optical permittivity. The metal's electrons screen the hole, partly on its own atom, whose gain is counted in the bands within about 1 eV of the Fermi level. Holes are made only in the metal and within about 5.5 Å of it, since in so small a cell a further one and its images can pull the oxide's conduction band down to the Fermi level. The defect has the lowest form that a search found near its site, from starts that were built by rule or proposed by learned potentials. It's named as it was built, and its bonds show what it became. Only a few of the added and near atoms have a hole. Most near ones were picked for a bond to an added atom or for the largest change of their potential in our DFT code, so they aren't typical. The Fermi level sets its charge. Its own images are removed by that model too, with the static permittivity and a charge that is fitted to the far atoms' levels. Each binding energy is calculated as a difference from the same line in a gas, and put on an absolute scale by the measured Al 2p at 79.33 eV in Al(C₅H₇O₂)₃ (as given in Schaaf, Lawrence Berkeley Laboratory preprint LBL-4176, 1975, on an old scale that is probably about 0.2 eV low). A shift uses no measured value. Against measurements, this study's HSE06 values (r²SCAN's at metals) were off on average by 0.32 eV (28.4%) in 55 shifts of atoms at interfaces or defects (with the right sign in 50 of the 51 of 0.3 eV or more), 0.33 eV (12.1%) in 16 shifts between layers (with the right sign in 16 of the 16 of 0.3 eV or more) and 0.42 eV (42% of a typical shift of 1 eV) in 38 lines counted from another element's or from a metal's Fermi level. Our marks are 25% with nine right signs in ten for each of the first two groups, and 0.5 eV for the third. By those, the first misses. Without GeO₂'s values, whose miss led us to change Ge's PAW file, the first group was 0.29 eV (26.6%) off, and the first misses. 49 more measured values have no calculated one. A measured peak's assignment to a bonding is itself often inferred, and some were measured on another shell, as Ga's and Ge's 3d. As a test of the frozen core, HSE06's shifts between gas molecules were set against all-electron ΔSCF in PySCF: Al 2p was, on average over 2 shifts, 0.15 eV (12%) off. Each value is one atom's, in one small model, and atoms of one bonding differ by a few tenths of an eV in a glass. The core is frozen but for the hole."], "members": [{"member": "H in place of O (built at O302), 1.8 Å into the amorphous Al₂O₃ from the electrode's outer plane at interface 1: Al277, bonded to the added H, with bonds to three O and one H", "r²SCAN": 0.08, "LAK": 0.08, "PBEsol": 0.05}, {"member": "N in place of O (built at O302), 1.9 Å into the amorphous Al₂O₃ from the electrode's outer plane at interface 1: Al277, bonded to the added N, with bonds to three O and one N", "r²SCAN": -0.66, "LAK": -0.68, "PBEsol": -0.62}], "agreement": {"margin": 0.1, "all methods": {"on_each_member's_sign": {"agree": 1, "disagree": 0, "too_close_to_tell": 1}, "on_each_pair's_order": {"agree": 1, "disagree": 0}}, "LAK against r²SCAN": {"on_each_member's_sign": {"agree": 1, "disagree": 0, "too_close_to_tell": 1}, "on_each_pair's_order": {"agree": 1, "disagree": 0}, "mean_difference": -0.01, "mean_absolute_difference_as_percent_of_the_mean_size": 2.7, "mean_absolute_difference_in_changes_between_members_as_percent_of_their_mean_size": 2.7}, "PBEsol against r²SCAN": {"on_each_member's_sign": {"agree": 1, "disagree": 0, "too_close_to_tell": 1}, "on_each_pair's_order": {"agree": 1, "disagree": 0}, "mean_difference": 0.005, "mean_absolute_difference_as_percent_of_the_mean_size": 9.5, "mean_absolute_difference_in_changes_between_members_as_percent_of_their_mean_size": 9.5}}}, {"quantity": "the change that the defect makes in an atom's Ti 2p binding energy, in eV", "methods_and_checks": ["XPS binding energies by ΔSCF in VASP 6.6.1, with plane waves to 420 eV and PAW potentials, in the meta-GGA r²SCAN, the meta-GGA LAK and the GGA PBEsol, each self-consistent. A binding energy is the total energy with one core electron taken from one atom, less the ground state's, with the atoms held. The valence electrons relax about the hole. The hole is spherical and has no spin, and the other core electrons are frozen, so there are no multiplets, spin–orbit splittings, satellites or widths. The structures were relaxed beforehand in our DFT code's r²SCAN. The runs have the one k-point (¼, ¼, 0), 0.2 eV of Gaussian smearing and no spin. The electron goes to the Fermi level, so the cell stays neutral. The hole's periodic images are removed by this study's own model of a Gaussian charge between grounded plates, with the oxide's calculated optical permittivity. The metal's electrons screen the hole, partly on its own atom, whose gain is counted in the bands within about 1 eV of the Fermi level. Holes are made only in the metal and within about 5.5 Å of it, since in so small a cell a further one and its images can pull the oxide's conduction band down to the Fermi level. The defect has the lowest form that a search found near its site, from starts that were built by rule or proposed by learned potentials. It's named as it was built, and its bonds show what it became. Only a few of the added and near atoms have a hole. Most near ones were picked for a bond to an added atom or for the largest change of their potential in our DFT code, so they aren't typical. The Fermi level sets its charge. Its own images are removed by that model too, with the static permittivity and a charge that is fitted to the far atoms' levels. Each binding energy is calculated as a difference from the same line in a gas, and put on an absolute scale by the measured Ti 2p₃/₂ at 465.4 eV in TiCl₄ (as given in Kahk, Faraday Discuss., 236, 364, 2022). A shift uses no measured value. Against measurements, this study's HSE06 values (r²SCAN's at metals) were off on average by 0.32 eV (28.4%) in 55 shifts of atoms at interfaces or defects (with the right sign in 50 of the 51 of 0.3 eV or more), 0.33 eV (12.1%) in 16 shifts between layers (with the right sign in 16 of the 16 of 0.3 eV or more) and 0.42 eV (42% of a typical shift of 1 eV) in 38 lines counted from another element's or from a metal's Fermi level. Our marks are 25% with nine right signs in ten for each of the first two groups, and 0.5 eV for the third. By those, the first misses. Without GeO₂'s values, whose miss led us to change Ge's PAW file, the first group was 0.29 eV (26.6%) off, and the first misses. 49 more measured values have no calculated one. A measured peak's assignment to a bonding is itself often inferred, and some were measured on another shell, as Ga's and Ge's 3d. As a test of the frozen core, HSE06's shifts between gas molecules were set against all-electron ΔSCF in PySCF: Ti 2p was, in one shift, 0.29 eV (7%) too large. Each value is one atom's, in one small model, and atoms of one bonding differ by a few tenths of an eV in a glass. The core is frozen but for the hole."], "members": [{"member": "H in place of O (built at O302), 1.8 Å into the amorphous Al₂O₃ from the electrode's outer plane at interface 1: Ti117, bonded to the added H, with bonds to five N and one H", "r²SCAN": -0.48, "LAK": -0.5, "PBEsol": -0.44}, {"member": "N in place of O (built at O302), 1.9 Å into the amorphous Al₂O₃ from the electrode's outer plane at interface 1: Ti117, bonded to the added N, with bonds to six N", "r²SCAN": -0.54, "LAK": -0.54, "PBEsol": -0.51}], "agreement": {"margin": 0.1, "all methods": {"on_each_member's_sign": {"agree": 2, "disagree": 0}, "on_each_pair's_order": {"agree": 0, "disagree": 0, "too_close_to_tell": 1}}, "LAK against r²SCAN": {"on_each_member's_sign": {"agree": 2, "disagree": 0}, "on_each_pair's_order": {"agree": 0, "disagree": 0, "too_close_to_tell": 1}, "mean_difference": -0.01, "mean_absolute_difference_as_percent_of_the_mean_size": 2.0, "mean_absolute_difference_in_changes_between_members_as_percent_of_their_mean_size": null}, "PBEsol against r²SCAN": {"on_each_member's_sign": {"agree": 2, "disagree": 0}, "on_each_pair's_order": {"agree": 0, "disagree": 0, "too_close_to_tell": 1}, "mean_difference": 0.035, "mean_absolute_difference_as_percent_of_the_mean_size": 6.9, "mean_absolute_difference_in_changes_between_members_as_percent_of_their_mean_size": null}}}]}